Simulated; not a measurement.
{"stack_from_the_bottom_up": "W(110) | 2 atomic planes of Mo(110) | W(110)", "subject": "The electrical resistance and the adhesion of a thin crystalline layer between two conductors, as at the floor of a via in a chip's wiring.", "series": ["Conductors on both sides of 2 atomic planes of Mo(110) (what changes is the conductor, and with it the match of the lattices)", "Films of Mo(110) between two crystals of W(110) (what changes is the film's thickness)"], "method": {"structure": "Plane-wave PAW r²SCAN in our DFT code, at 0 K, with a smooth cutoff centred on 450 eV and no spin–orbit coupling. The slab has 48 atoms and 28 Å², with vacuum beyond it and a dipole correction. Its crystals share one plane lattice, at which each bulk was relaxed along the normal. Each lead's outer planes keep that bulk's spacing, and the upper ones move as one block. The rest was relaxed with 30 k-points in the plane and 0.2 eV of Gaussian smearing, without spin.", "search": "The learned potentials PET-MAD-XS and PET-MAD proposed forms, in 360 relaxations and short anneals. Those varied each crystal's translation and twin, and the number of each lead's atoms at its face (by whole formula units), which come from or go to its bulk. 2 of 2 independent searches ended within 0.01 J/m² of PET-MAD's lowest. r²SCAN relaxed 1 form, and the lowest that kept both leads' crystals whole is given. The faces, their terminations and orientation, and the repeat were chosen, and not searched. The interfaces were kept sharp, so mixing and reaction weren't tried.", "resistance": "Landauer transmission at zero bias between two semi-infinite perfect crystals, from plane-wave PAW DFT in our DFT code, in r²SCAN, PBEsol, LAK (the meta-GGA of Lebeda, Aschebrock and Kümmel) and PBEsol+SOC (with spin–orbit coupling), all on one structure. The junction's potential comes from a slab of 88 atoms, with about 15 Å or more of each crystal, k-points that span 38 Å or more, a Gaussian smearing of 0.1 eV and no search for lower electronic states. Each crystal's potential comes from a bulk run of its own. The plane waves fade out smoothly around 450 eV in r²SCAN, 330 eV in PBEsol, 570 eV in LAK and 330 eV in PBEsol+SOC. The conductance per area, G, is averaged over the electrons' energies at 300 K, with the atoms at rest, and is summed over 4,467 inequivalent k-points in r²SCAN, which the program refined. With G₁ and G₂ the perfect crystals' ballistic conductances, the specific resistance is 1/G − (1/G₁ + 1/G₂)/2, a formula that takes the arriving electrons' directions to be randomised. 1 fΩ m² is 10⁻¹⁵ Ω m².", "adhesion": "The work of adhesion parts two materials. A bare lead is left with a perfect, pure face, for which any atoms come from or go to its bulk, and a film stays on its other side. The stack has the same layers from both ends, so only its upper side was parted. Each half keeps the stack's plane lattice, and was shaken and relaxed by r²SCAN, with no search for reconstructions. The energies are single points with 58 k-points and 0.15 eV of smearing, extrapolated to none, each with a search for lower electronic states, which tries other magnetic orders in r²SCAN only. PBEsol and RPBE use r²SCAN's structures, scaled evenly to their own mean volume of the two leads."}, "checks_and_errors": {"resistance": "This method missed its lab check. On sharp joins of 27 pairs of elemental metals, the main method differed from the resistances measured in cold, mostly sputtered multilayers by a factor of 1.8 on average, with 16 too high, and several off by over threefold. A magnet counted by a quarter of the sum of its two spins' resistances. Without the 4 pairs that mix most in those samples the mean factor was 1.6. Where two pairs' measurements differ by over 75%, it ordered them rightly 83% of the time. Through a layer of h-BN it was many orders of magnitude under the one measurement, whose transferred sheet may not have been in clean contact. We found no usable measurement for a conducting liner, a residue or a compound's join. As a second code, SIESTA with TBtrans repeated 88 of our smaller junctions in PBEsol, on the same structures and by the same formula. Of those, 53 had a liner or residue, and 81 were drawn at random. It gave no result on 2 more. It hadn't finished 2 more. Our DFT code's whole resistance differed from SIESTA's by a median 1.9%, and by at most 17%.", "adhesion": "Works of adhesion missed our lab check, on 12 similar pairs, nearly all with Cu. Clean cells at 0 K differed from the measurements, most of which were made hot, by 99% of their size on average (10 too high).", "our_tests_of_these_stacks": "In 12 stacks, longer leads with refined k-points moved the resistance by under 4%, but by 9% through graphene. In eight, denser k-points moved the work by under 1%. Relaxing 4 Å more of each lead moved the work by up to 3%, and the resistance by up to 4% in six joins and by 5, 9 and 21% through three crystalline films. In 11 such stacks drawn at random, a search of twice the effort from another seed found a form over 0.01 J/m² lower once, by 0.08 J/m². The match matters more: Mo(001) | TiN(001) | Mo(001) had about three times the resistance and twice the adhesion with Mo[100] along TiN[110], atom for atom, as with their cube axes aligned, at 8:9 cells.", "limits": "The film has no vacancies or grain boundaries, and its atoms are at rest, so it lacks a real film's own resistivity, and its resistance needn't rise with its thickness. A real liner is often amorphous, off its formula or oxidised. A small repeat has no widely spaced misfit dislocations, and fixes the crystals' orientation and strain."}, "layers_in_r²SCAN": {"lower W": {"crystal": "bcc", "surface_cells": 4, "principal_strains_in_the_plane_percent": [-0.2, -0.2], "strain_along_the_normal_percent": 0.2}, "Mo": {"crystal": "bcc", "surface_cells": 4, "principal_strains_in_the_plane_percent": [0.4, 0.4], "height_from_its_lowest_atom_to_its_highest_A": 2.23, "mean_and_largest_distance_of_an_atom_from_its_crystal's_site_A": [0.0, 0.0], "least_angle_between_its_closest_rows_and_those_of_the_crystal_below_deg": 0}, "upper W": {"crystal": "bcc", "surface_cells": 4, "principal_strains_in_the_plane_percent": [-0.2, -0.2], "strain_along_the_normal_percent": 0.2, "least_angle_between_its_closest_rows_and_those_of_the_crystal_below_deg": 0}, "atoms_added_to_the_lower_and_the_upper_lead's_perfect_face": [0, 0]}, "resistance": {"by_method": {"r²SCAN": {"specific_resistance_fOhm_m2": 0.184, "conductance_per_fOhm_m2": 0.7025, "perfect_crystal's_ballistic_conductance_per_fOhm_m2": 0.807, "percent_of_channels_reflected": 13.0, "program's_estimate_of_the_k_sum's_error_in_the_conductance_percent": 0.3}, "PBEsol": {"specific_resistance_fOhm_m2": 0.165, "conductance_per_fOhm_m2": 0.7752, "perfect_crystal's_ballistic_conductance_per_fOhm_m2": 0.889, "percent_of_channels_reflected": 12.8, "program's_estimate_of_the_k_sum's_error_in_the_conductance_percent": 0.4}, "LAK": {"specific_resistance_fOhm_m2": 0.188, "conductance_per_fOhm_m2": 0.6323, "perfect_crystal's_ballistic_conductance_per_fOhm_m2": 0.718, "percent_of_channels_reflected": 11.9, "change_in_the_resistance_on_every_other_k_point_percent": 2.5}, "PBEsol+SOC": {"specific_resistance_fOhm_m2": 0.274, "conductance_per_fOhm_m2": 0.6181, "perfect_crystal's_ballistic_conductance_per_fOhm_m2": 0.744, "percent_of_channels_reflected": 17.0, "change_in_the_resistance_on_every_other_k_point_percent": 5.9}}, "range_across_methods_as_percent_of_their_mean": 54.1, "what_it_adds_to_a_via_of_10_by_10_nm_in_r²SCAN_ohm": 1.84}, "adhesion": {"Mo | upper W": {"work_of_adhesion_J_m2": {"r²SCAN": 6.6, "PBEsol": 6.74, "RPBE": 5.77}, "work_functions_of_the_parted_faces_in_r²SCAN_eV": {"lower half": 4.59, "upper half": 4.87}}}, "with_copper_for_comparison": {"Cu(111) | 2 atomic planes of Mo(110) | Cu(111)": {"specific_resistance_fOhm_m2": {"r²SCAN": 0.507, "PBEsol": 0.509, "LAK": 0.518}, "work_of_adhesion_J_m2": {"r²SCAN": 3.48, "PBEsol": 3.72, "RPBE": 2.69}}}, "bonds_and_charges_in_r²SCAN": {"lower W | Mo": {"spacing_of_the_two_first_layers_A": 2.23, "their_ranges_of_heights_A": [0.0, 0.0], "pairs_of_the_two_materials": {"W-Mo": {"shortest_A": 2.74, "within_3.48_A": {"per_nm2": 56.5, "mean_A": 2.95}}}, "atoms_at_the_interface": {"lower W": {"W": {"atoms": 4, "mean_bader_charge_e": -0.05}}, "Mo": {"Mo": {"atoms": 4, "mean_bader_charge_e": 0.05}}}}, "Mo | upper W": {"spacing_of_the_two_first_layers_A": 2.23, "their_ranges_of_heights_A": [0.0, 0.0], "pairs_of_the_two_materials": {"Mo-W": {"shortest_A": 2.74, "within_3.48_A": {"per_nm2": 56.5, "mean_A": 2.95}}}, "atoms_at_the_interface": {"Mo": {"Mo": {"atoms": 4, "mean_bader_charge_e": 0.05}}, "upper W": {"W": {"atoms": 4, "mean_bader_charge_e": -0.05}}}}, "the leads' deeper relaxed planes": {"lower W": {"W": {"atoms": 8, "mean_bader_charge_e": 0.01}}, "upper W": {"W": {"atoms": 8, "mean_bader_charge_e": 0.01}}}, "net_bader_charge_e_per_nm2": {"lower W": -0.7, "Mo": 1.4, "upper W": -0.7}}, "structure": {"about": "The relaxed slab. Its first 8 atoms and its next 8 are perfect crystal, which the lower and the upper lead continue.", "cell_A": [[5.4783, 0.0, 0.0], [-1.8261, 5.165, 0.0], [0.0, 0.0, 38.0]], "atoms_A": [["W", 0.0, 0.0, 8.744], ["W", -0.913, 2.583, 8.744], ["W", 2.739, 0.0, 8.744], ["W", 1.826, 2.583, 8.744], ["W", 0.913, 1.291, 6.5], ["W", 0.0, 3.874, 6.5], ["W", 3.652, 1.291, 6.5], ["W", 2.739, 3.874, 6.5], ["W", 0.914, 1.292, 28.909], ["W", 0.0, 3.875, 28.909], ["W", 3.653, 1.292, 28.909], ["W", 2.74, 3.875, 28.909], ["W", 0.0, 0.001, 31.153], ["W", -0.913, 2.583, 31.153], ["W", 2.74, 0.001, 31.153], ["W", 1.827, 2.583, 31.153], ["W", 0.913, 1.292, 15.48], ["W", 0.0, 3.874, 15.48], ["W", 3.652, 1.292, 15.48], ["W", 2.739, 3.874, 15.48], ["W", 1.826, 2.583, 13.235], ["W", 2.739, 0.0, 13.235], ["W", -0.913, 2.583, 13.235], ["W", 0.0, 0.0, 13.235], ["W", 2.739, 3.874, 10.992], ["W", 3.652, 1.291, 10.992], ["W", 0.0, 3.874, 10.992], ["W", 0.913, 1.291, 10.992], ["Mo", -0.913, 2.583, 17.712], ["Mo", 0.0, 0.0, 17.712], ["Mo", 1.826, 2.583, 17.712], ["Mo", 2.739, 0.0, 17.712], ["Mo", 0.0, 3.874, 19.941], ["Mo", 0.913, 1.292, 19.941], ["Mo", 2.739, 3.874, 19.942], ["Mo", 3.652, 1.292, 19.942], ["W", 0.0, 0.0, 22.174], ["W", -0.913, 2.583, 22.174], ["W", 2.74, 0.0, 22.174], ["W", 1.827, 2.583, 22.174], ["W", 2.74, 3.874, 24.419], ["W", 3.653, 1.292, 24.418], ["W", 0.001, 3.874, 24.419], ["W", 0.914, 1.292, 24.419], ["W", 1.827, 2.583, 26.661], ["W", 2.74, 0.0, 26.661], ["W", -0.912, 2.583, 26.661], ["W", 0.001, 0.0, 26.661]]}, "run_times": ["r²SCAN relaxation of a bulk crystal, in our DFT code, 2 runs (1 atoms): 4 to 5 s each on 8 vCPUs (AMD EPYC).", "r²SCAN relaxation of the bulk crystals on their common plane lattice, in our DFT code (1 atoms): 66 s on 16 vCPUs (Intel Xeon).", "search for the stack's forms with the learned potentials PET-MAD-XS and PET-MAD, 2 runs (48 atoms): 142 to 238 s each on 16 vCPUs (AMD EPYC).", "r²SCAN relaxation of the stack, in our DFT code (48 atoms): 248 s on 16 vCPUs (Intel Xeon).", "r²SCAN single point, in our DFT code, 3 runs (20 to 48 atoms): 445 to 1,636 s each on 16 vCPUs (Intel Xeon, Intel Xeon 6975P-C, Intel Xeon Platinum 8488C).", "r²SCAN relaxation of one of the parted halves, in our DFT code, 2 runs (20 to 28 atoms): 44 to 69 s each on 16 vCPUs (AMD EPYC, AMD EPYC 9755).", "PBEsol relaxation of a bulk crystal, in our DFT code (1 atoms): 4 s on 8 vCPUs (AMD EPYC).", "PBEsol single point, in our DFT code, 3 runs (20 to 48 atoms): 210 to 651 s each on 16 vCPUs (Intel Xeon, Intel Xeon Platinum 8488C).", "RPBE relaxation of a bulk crystal, in our DFT code (1 atoms): 5 s on 8 vCPUs (AMD EPYC).", "RPBE single point, in our DFT code, 3 runs (20 to 48 atoms): 223 to 389 s each on 16 vCPUs (Intel Xeon 6975P-C, Intel Xeon Platinum 8488C).", "r²SCAN transmission in our DFT code, 2 runs (88 atoms): 45 to 366 s each on one H100.", "PBEsol transmission in our DFT code, 2 runs (88 atoms): 44 to 273 s each on one H100.", "LAK transmission in our DFT code (88 atoms): 66 s on one H100.", "PBEsol+SOC transmission in our DFT code (88 atoms): 125 s on one H100."]}